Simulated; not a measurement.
{"formula": "TaSbS4", "space_group": "P2/m", "property": "band gap", "method": {"name": "HSE06, without phonons or spin–orbit coupling, but for the values that name the coupling", "program": "dft", "known_error": "In our tests HSE06 closed several narrow gaps, of up to 0.3 eV, and an optical one of 0.75 eV. A zero can also be false where the real crystal has a lower symmetry."}, "notes": ["The calculation keeps the crystal's symmetry, so it could miss a gap that needs orbitals or charges to order, or atoms to pair."], "values": {"band_gap_eV": 0.0, "band_gap_with_spin_orbit_eV": 0.0}, "structure": {"cell": {"a": 6.544, "b": 3.587, "c": 6.29, "beta": 110.56}, "sites": [["Ta", "1a", 0, 0, 0], ["Sb", "1e", 0.5, 0.5, 0], ["S", "2m", 0.218, 0, 0.7566], ["S", "2n", 0.2354, 0.5, 0.2375]], "relaxed_in": "r²SCAN+rVV10", "starting_structure": "a calculated one from the Alexandria database"}, "ground_state": {"method": "r²SCAN+rVV10", "program": "dft", "energy_above_hull_meV_per_atom": 31, "band_gap_eV": 0.0, "band_gap_with_spin_orbit_eV": 0.0, "magnetic_order": "none"}, "notes_on_the_results": {"notes": ["The valence and conduction bands overlap, by at least 0.42 eV.", "When HSE06 is made self-consistent with spin–orbit coupling, any gap is still under 0.05 eV."]}, "run_times": {"this_property": ["HSE06 single point with band energies (6 atoms, 96 k-points, bands at 8 k-points): 79 s on 16 vCPUs (AMD EPYC).", "HSE06 single point (6 atoms, 96 k-points): 30 s on 16 vCPUs (AMD EPYC).", "HSE06+SOC single point with band energies (6 atoms, 96 k-points, bands at 1 k-point): 6.1 min on 16 vCPUs (AMD EPYC).", "Together these used 2.1 vCPU-hours."]}}